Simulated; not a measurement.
{"formula": "Pt9In2Ga", "space_group": "P4/mmm", "property": "electric field gradients and quadrupole couplings", "method": {"name": "r²SCAN", "program": "dft", "known_error": "These runs use's own PAW data, which differ from the ground state's."}, "notes": ["The gradients are for atoms at rest. Vzz is the tensor's principal value of largest size. A coupling is the size of eQVzz/h, for the isotope's tabulated quadrupole moment Q (Stone, IAEA, INDC(NDS)-0833, 2021). A site's number counts its element's sites in the structure's order.", "Spin–orbit coupling is left out, which can move the gradients at and beside Pt and In. In our tests it moved some heavy elements' by next to nothing, and Bi's in Bi₂Se₃ by over half."], "caution": "Some of these results are doubtful; see the notes after them.", "structure": {"cell": {"a": 3.981, "c": 11.931}, "sites": [["Pt", "1a", 0, 0, 0], ["Pt", "2e", 0, 0.5, 0.5], ["Pt", "2g", 0, 0, 0.3289], ["Pt", "4i", 0, 0.5, 0.1583], ["In", "2h", 0.5, 0.5, 0.3304], ["Ga", "1c", 0.5, 0.5, 0]], "relaxed_in": "r²SCAN", "starting_structure": "a calculated one from the Alexandria database"}, "values": {"sites": {"Pt1": {"Vzz_1e21_V_per_m2": -11.5, "asymmetry": 0.0, "Vzz_axis": "along c"}, "Pt2": {"Vzz_1e21_V_per_m2": -9.98, "asymmetry": 0.11, "Vzz_axis": "at right angles to c"}, "Pt3": {"Vzz_1e21_V_per_m2": -11.2, "asymmetry": 0.0, "Vzz_axis": "along c"}, "Pt4": {"Vzz_1e21_V_per_m2": -11.8, "asymmetry": 0.03, "Vzz_axis": "at right angles to c"}, "In": {"Vzz_1e21_V_per_m2": 0.75, "asymmetry": 0.0, "isotope": "115In", "quadrupole_coupling_size_MHz": 14.1, "highest_NQR_line_MHz": 2.35}, "Ga": {"Vzz_1e21_V_per_m2": -0.79, "asymmetry": 0.0, "isotope": "69Ga", "quadrupole_coupling_size_MHz": 3.26, "highest_NQR_line_MHz": 1.63}}}, "ground_state": {"method": "r²SCAN", "program": "dft", "energy_above_hull_meV_per_atom": 10, "magnetic_order": "none"}, "notes_on_the_results": {"notes": ["By Löwdin's projections in the DFT code, Pt1's d orbitals hold 8.92 electrons, and dxy + dx²−y² − (dxz + dyz)/2 − dz² is +0.07, with z along the axis of Vzz; Pt3's d orbitals hold 9.03 electrons, and dxy + dx²−y² − (dxz + dyz)/2 − dz² is +0.06, with z along the axis of Vzz; Pt4's d orbitals hold 8.98 electrons, and dxy + dx²−y² − (dxz + dyz)/2 − dz² is +0.07, with z along the axis of Vzz. These counts move charge from anions to cations, so they compare only between sites with like neighbours, and to about 0.03 electron. A positive imbalance makes Vzz more positive, but uneven p orbitals, which aren't counted, often outweigh it.", "The gradient at Pt1, Pt2, Pt3 and Pt4 is what is left of large parts that cancel.", "At In and Ga, a coarser mesh of k-points may change the gradient by up to a quarter, or by 0.04 × 10²¹ V/m² where it is small.", "We haven't compared a gradient at Pt1, Pt2, Pt3 and Pt4 with measurement, so the known error doesn't cover it."]}, "run_times": {"this_property": ["r²SCAN single point with electric field gradients (12 atoms, 972 k-points): 56 s on 4 vCPUs (Intel Xeon).", "r²SCAN single point with electric field gradients on a coarser k-mesh as a check (12 atoms, 486 k-points): 23 s on 4 vCPUs (Intel Xeon).", "r²SCAN single point (12 atoms, 486 k-points): 35 s on 4 vCPUs (AMD EPYC).", "Together these used 7.6 vCPU-minutes."]}}